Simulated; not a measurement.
{"formula": "CdF2", "space_group": "Fm-3m", "property": "the elastic constants, and the bulk, shear and Young's moduli, in a hybrid", "method": {"name": "small strains in a hybrid, starting from the crystal as relaxed in r²SCAN0", "program": "dft", "run_in": "r²SCAN0", "as_run": ["The DFT code strained the relaxed crystal in r²SCAN0. Its stresses are corrected for a coarse k-mesh by runs of r²SCAN."], "in_general": "The crystal is strained slightly along each independent direction, in the hybrid that relaxed it and its own magnetic order. Each cell's atoms are relaxed on a coarse k-mesh, and r²SCAN's change of stress on a fine one corrects for that, except in a magnetic or correlated insulator, or where a strain nearly closes r²SCAN's gap. The moduli are Hill's means at 0 K. The DFT code relaxes the crystal and each strained cell's atoms, and gives the stresses. Our own scripts combine them and fit the constants."}, "notes": ["The DFT code strained the relaxed crystal in r²SCAN0. Its stresses are corrected for a coarse k-mesh by runs of r²SCAN."], "values": {"bulk_modulus_in_GPa": 118, "shear_modulus_in_GPa": 37, "Young's_modulus_in_GPa": 101}, "structure": {"cell": {"a": 5.36}, "sites": [["Cd", "4a", 0, 0, 0], ["F", "8c", 0.25, 0.25, 0.25]], "relaxed_in": "r²SCAN0", "starting_structure": "a measured one from the Crystallography Open Database"}, "notes_on_the_results": {"notes": ["Elastic constants in GPa (atoms relaxed under strains of about 1%): C₁₁ = 200, C₁₂ = 76.5, C₄₄ = 26.0.", "A polycrystal, by Hill's mean: bulk modulus 118 GPa, shear modulus 37.1 GPa, Young's modulus 101 GPa, Poisson's ratio 0.36.", "Held at the hybrid's lattice and not its own, and with its atoms relaxed, r²SCAN gives a bulk modulus of 122 GPa and a shear modulus of 36.2 GPa."]}, "run_times": {"this_calculation": ["r²SCAN relaxation in a fixed cell for the elastic constants, 3 runs (3 atoms, 8×8×8 k-mesh): from 2 s (1 step) to 5 s (3 steps) on 4 vCPUs (AMD EPYC), summing to 12 s.", "r²SCAN0 relaxation in a fixed cell for the elastic constants, 2 runs (3 atoms, 4×4×4 k-mesh): 6 s (3 steps) and 25 s (2 steps) on 16 vCPUs (AMD EPYC).", "r²SCAN single point for the elastic constants, 4 runs (3 atoms): from 1 s (4×4×4 k-mesh) to 2 s (8×8×8 k-mesh) on 4 vCPUs (AMD EPYC), summing to 6 s.", "Together these used 9.5 vCPU-minutes."]}}